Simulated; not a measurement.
{"formula": "Rb3Ba2NpS6", "space_group": "C2/m", "property": "refractive index and optical absorption", "method": {"name": "r²SCAN+rVV10 by independent particles, moved to HSE06's gap, without excitons, local fields, phonons or spin–orbit coupling", "program": "dft", "known_error": "We have no test on magnets, and in our tests on 54 other crystals with direct gaps over 1.2 eV, it missed the refractive index measured below the gap by 3% on average."}, "notes": ["Spin–orbit coupling, which is left out, splits a partly filled f shell, and may change the gap and this spectrum markedly.", "The onsets share the error of HSE06's gap. We have no test on such magnets, and in our tests on four magnetic dioxides of actinides HSE06 missed the measured gap by 0.3 eV on average.", "The remaining notes are on the crystal's structure and ground state.", "A partly filled 5f shell has several states in r²SCAN, and a calculation can end in one that is up to 0.1 eV per atom above the lowest, with another gap and another ranking of the magnetic orders.", "The ground state's moments on neptunium are the spins alone, without the orbital moments that spin–orbit coupling brings. The real moments on neptunium, and their order, may be quite different, or they may vanish.", "r²SCAN puts the filled 5f levels of neptunium too high and the empty ones too low, so the real gap may be much wider than r²SCAN's.", "r²SCAN+rVV10 can choose the wrong magnetic order, or give one to a crystal that really has none."], "caution": "Some of these results are doubtful; see the notes after them.", "structure": {"cell": {"a": 7.627, "b": 13.172, "c": 7.959, "beta": 108.77}, "sites": [["Rb", "2a", 0, 0, 0], ["Rb", "4g", 0, 0.3272, 0], ["Ba", "4h", 0, 0.1665, 0.5], ["Np", "2d", 0, 0.5, 0.5], ["S", "4i", 0.2851, 0, 0.7025], ["S", "8j", 0.2115, 0.3565, 0.7032]], "relaxed_in": "r²SCAN+rVV10", "starting_structure": "a calculated one from the Alexandria database"}, "values": {"refractive_index_at_long_wavelengths": 2.11, "electronic_permittivity": 4.47, "refractive_index_at_589_nm": 2.29, "refractive_index_at_589_nm_by_polarisation": {"nearly perpendicular to the ab plane": 2.22, "along b": 2.32, "at 4° from a": 2.34}, "birefringence_at_long_wavelengths": 0.094, "birefringence_at_589_nm": 0.116, "abbe_number": null, "onset_of_direct_absorption_at_1_per_μm_eV": 2.33, "onset_above_band_gap_eV": 0.53, "onset_of_direct_absorption_at_10_per_μm_eV": 2.76, "direct_absorption_at_589_nm_per_μm": 0.11, "efficiency_of_an_ideal_solar_cell_0.5_μm_thick_by_direct_absorption_percent": 14.1}, "ground_state": {"method": "r²SCAN+rVV10", "program": "dft", "energy_above_hull_meV_per_atom": 17, "magnetic_order": "antiferromagnetic", "kind_of_order_is_decided_in_this_method": false}, "notes_on_the_results": {"notes": ["Every transition is moved up by 1.08 eV, which makes the least direct gap 1.88 eV, as in HSE06. The band gap in HSE06 is 1.80 eV, and without phonons nothing is absorbed between the two.", "The transition across r²SCAN+rVV10's least direct gap is forbidden or nearly so: its Kane energy 2|p|²/m is under 0.01 eV. The first transition at that point whose mean Kane energy is 1 eV or more lies 2.14 eV higher.", "Direct absorption that is under 1 per μm, but can still matter in a thick piece, begins at the least direct gap of 1.88 eV.", "Some polarisation reaches 1 per μm at 2.00 eV, and at 2.42 eV all of them do, a spread of 0.42 eV. The first polarisation lies at 9° from a and the last along b, 90° apart. In between, the strongest absorption falls back to 0.04 per μm, at 2.15 eV.", "Up to 9 eV, the mean ε₂, smoothed by 0.1 eV, has peaks of 2.2 at 2.8 eV, 4.2 at 4.2 eV, 3.2 at 4.6 eV and 3.8 at 6.0 eV.", "Light of 589 nm lies above the direct gap, so the index there is the real part of a complex one, which we haven't tested and which can change fast with the wavelength. The mean index rises by 0.2437 from 656 to 486 nm, for an Abbe number of 5.3, which doesn't count, since the crystal absorbs at or near those wavelengths.", "Sunlight (AM1.5G) offers 19.6 mA/cm² above the band gap of 1.80 eV, of which a film 500 nm thick on a mirror, with no reflection at its front, absorbs 10.3 by direct transitions. With only the radiative loss of a perfect absorber with that gap, a film's efficiency would be 14.1%. That is as uncertain as the absorption near the edge.", "The shift exceeds the gap that it corrects, so the strength of the absorption near the edge is uncertain. Where that absorption is strong, the index is uncertain too, even at long wavelengths. In a magnet one shift for all transitions is crude, and those within an ion's own shell, which colour many such crystals, are missing. With Np, spin–orbit coupling could lower the edge by anything from almost nothing to about 1.2 eV, and no value from this spectrum is corrected for that. If p, d or f levels of Np form a band edge, spin–orbit coupling mixes them, which can brighten a weak or forbidden transition, though not one that parity forbids, and can shrink the spread between polarisations. r²SCAN+rVV10 misplaces the f levels of Np, so the transitions from or to them are unreliable.", "The remaining notes are on the crystal's structure and ground state.", "The magnetic order is undecided, since the lowest states are too close to rank with confidence. The spins lie 7.6 Å or more apart and hardly couple, so they would be paramagnetic at all but the lowest temperatures.", "The gap depends on the order: in r²SCAN+rVV10 and on the same k-points, another state, with a net moment of 2.0 μB per formula unit, has a gap that is 0.07 eV narrower."]}, "run_times": {"this_property": ["HSE06 single point with band energies, 2 runs (24 atoms, 12 k-points, bands at 8 k-points, spin-polarised): 24 to 32 min each on 32 vCPUs (Intel Xeon).", "PBEsol+U single point, 2 runs (24 atoms, 4 k-points, spin-polarised): 42 to 52 s each on 4 vCPUs (Intel Xeon).", "PBEsol+U search for the lowest filling of the orbitals (24 atoms, 4 k-points, spin-polarised, light settings): 12 min on 4 vCPUs (Intel Xeon).", "r²SCAN+rVV10 single point with independent-particle optics, 2 runs (24 atoms, 48 k-points, spin-polarised): 68 s (1 k-point for the optics, 83 empty bands) and 54 min (175 empty bands, k·p interpolation between the k-points) on 16 vCPUs.", "Together these used 45 vCPU-hours."]}}